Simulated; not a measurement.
{"material": "amorphous Si₆₆Al₃₄ oxynitride with 64% N", "family": "silicate glasses and oxynitrides", "design": {"base": "Si", "second": "Al", "second_percent": 34, "third": null, "third_percent": 0, "fourth": null, "fourth_percent": 0, "nitrogen": 64}, "nominal_atomic_percent": {"Al": 14.25, "N": 37.18, "O": 20.91, "Si": 27.66}, "method": "One cell of this glass, which learned potentials quenched from the melt and DFT then relaxed. One cell's values scatter about the glass's. Springs kept the hot anions from pairing. So fast a quench leaves more disorder than a real glass has, and the composition may really crystallise or unmix. VASP then calculated the cells in r²SCAN+rVV10 at one k-point, without spin. A cell counts as relaxed if no force is over 0.15 eV/Å. A learned potential proposes how the ions follow a strain or a field, and directions in which it slides are pinned. That can leave one cell's modulus a fifth too high. The moduli are Voigt's averages, an upper bound. Neighbours are counted within 1.32 times the cation's usual distance to its three nearest anions, and their means are over the cations. The mean bond length averages each kind of bond's median. The formation energy is from the elements' crystals and molecules, whose runs had their own cutoff and k-meshes, with no correction. The electrons' responses are plain r²SCAN's. The spectrum is of independent electrons on a finer mesh, with the empty bands raised by HSE06's shift. Tauc's line is fitted where α is 30,000 to 200,000 per cm, and no gap is given where it ends well below the cells' lowest transitions. The index is at 633 nm, from ε∞ in a finite field, with that spectrum's dispersion.", "check_against_measurements": {"summary": "Against measurements on dense films and bulk glasses of oxides and oxynitrides, this method's mean error, and its root-mean-square error in a change, were: density 1% low and 5% (45 cases); Young's modulus 18% low and 21% (29 cases); index 1% high and 3% (34 cases); dielectric constant κ 3% low and 37% (76 cases); Tauc gap 13% low and 23% (31 cases, and 1 with no value). Over amorphous materials of all sorts, they were 1% high and 2% for 50 bond lengths, and 1% high and 13% for 53 coordination numbers. No formation energy or thermal conductivity was compared.", "properties": {"density": {"bar": "met", "least_change_taken_as_resolved": "12%"}, "Young's modulus": {"bar": "missed, with an error in a change of 21% (23% among films), against a bar of 11% and 64% for predicting no change", "least_change_taken_as_resolved": "26%"}, "refractive index": {"bar": "missed, with an error in a change of 4.1% among films, against a bar of 3.5% and 19% for predicting no change", "least_change_taken_as_resolved": "7%"}, "dielectric constant κ": {"bar": "missed, with an error in a change of 37% (45% among films), against a bar of 15% and 90% for predicting no change", "least_change_taken_as_resolved": "45%"}, "Tauc gap": {"bar": "missed, with an error in a change of 23%, against a bar of 9% and 39% for predicting no change", "least_change_taken_as_resolved": "26%"}, "mean bond length": {"bar": "missed, with an error in a change of 2.7% among films, against a bar of 2% and 22% for predicting no change", "least_change_taken_as_resolved": "4%"}, "mean coordination number": {"bar": "missed, with an error in a change of 13% (15% among films), against a bar of 10% and 69% for predicting no change", "least_change_taken_as_resolved": "17%"}}}, "atoms_in_the_cell": {"Al": 14, "N": 36, "O": 21, "Si": 27}, "density_g_per_cm3": 3.019, "youngs_modulus_gpa": 211.197, "mean_coordination": 4.244, "mean_bond_length_angstrom": 1.767, "formation_energy_ev_per_atom": -1.806, "static_dielectric_constant": 8.964, "refractive_index": 1.888, "tauc_gap_ev": 5.288, "bulk_modulus_gpa": 149.324, "shear_modulus_gpa": 83.525, "electronic_dielectric_constant": 3.483, "hse06_gap_between_levels_at_gamma_ev": 4.678, "failures": [], "structure_from_the_learned_potential": {"cubic_cell_side_angstrom": 10.289, "positions_angstrom": {"Al": [[8.137, 2.187, 6.565], [1.999, 9.386, 4.491], [3.918, 4.723, 5.113], [2.98, 3.616, 1.901], [5.051, 8.923, 9.493], [2.148, 9.273, 1.412], [6.832, 6.998, 8.901], [2.179, 6.104, 0.885], [0.191, 7.462, 2.664], [6.898, 4.192, 9.143], [7.244, 0.045, 0.625], [4.502, 5.991, 7.965], [7.571, 4.894, 6.757], [4.692, 1.076, 0.95]], "N": [[0.433, 8.48, 8.477], [6.346, 5.534, 7.923], [1.324, 3.2, 1.311], [5.373, 9.348, 3.539], [5.063, 6.968, 9.686], [10.033, 8.337, 1.057], [5.548, 2.982, 9.163], [9.958, 2.116, 6.649], [8.511, 8.684, 6.4], [6.184, 1.211, 2.092], [2.744, 3.587, 3.705], [3.137, 1.933, 9.85], [2.595, 6.824, 7.906], [2.228, 5.517, 5.199], [5.199, 6.853, 2.194], [0.829, 9.893, 5.859], [7.153, 0.939, 7.455], [8.263, 3.64, 7.988], [4.566, 1.503, 4.557], [0.542, 4.735, 7.318], [4.372, 1.166, 7.493], [6.667, 4.933, 0.598], [3.406, 8.337, 5.22], [1.135, 5.447, 9.874], [10.233, 4.547, 4.45], [8.18, 3.294, 2.846], [8.644, 5.918, 5.711], [0.247, 2.843, 9.431], [6.452, 7.284, 4.755], [3.329, 9.359, 8.855], [8.677, 0.681, 1.709], [0.759, 7.285, 5.952], [3.843, 4.72, 0.673], [1.123, 0.355, 0.646], [1.341, 5.896, 2.467], [5.721, 0.407, 9.803]], "O": [[4.02, 9.502, 1.313], [2.291, 7.783, 0.274], [1.613, 0.975, 8.007], [6.48, 8.766, 0.975], [9.142, 7.742, 3.795], [7.364, 1.074, 4.261], [7.652, 3.58, 5.44], [4.281, 6.214, 6.235], [4.476, 3.536, 6.253], [7.64, 5.575, 3.094], [2.386, 1.895, 5.795], [8.483, 7.057, 9.341], [8.758, 9.771, 9.833], [3.285, 4.481, 8.396], [5.239, 4.878, 3.955], [2.205, 0.574, 3.539], [3.691, 1.996, 2.077], [6.481, 8.642, 8.296], [1.563, 8.583, 2.951], [5.849, 9.466, 6.044], [9.22, 4.753, 0.872]], "Si": [[5.217, 5.871, 0.736], [3.11, 0.697, 8.509], [7.868, 4.553, 1.714], [1.404, 1.958, 0.132], [5.124, 8.464, 5.005], [5.803, 1.421, 8.428], [1.751, 5.351, 8.336], [0.016, 8.638, 6.706], [2.106, 8.179, 8.896], [5.808, 0.696, 3.735], [9.965, 3.313, 7.892], [7.777, 1.659, 2.723], [1.037, 1.154, 6.478], [2.642, 6.977, 6.004], [4.037, 2.02, 6.094], [0.179, 5.642, 5.848], [7.128, 9.55, 7.038], [9.837, 10.069, 0.939], [0.326, 4.145, 0.314], [8.555, 4.356, 4.248], [9.51, 8.213, 9.706], [1.508, 4.831, 3.803], [6.063, 6.16, 3.549], [3.117, 1.871, 3.679], [3.971, 3.483, 9.547], [5.281, 8.582, 2.054], [8.198, 7.491, 5.093]]}}, "structure_relaxed_by_dft": {"cubic_cell_side_angstrom": 10.282, "positions_angstrom": {"Al": [[8.128, 2.184, 6.551], [1.992, 9.385, 4.488], [3.917, 4.717, 5.113], [2.989, 3.613, 1.9], [5.058, 8.917, 9.502], [2.167, 9.282, 1.427], [6.827, 6.994, 8.879], [2.185, 6.108, 0.892], [0.19, 7.459, 2.659], [6.9, 4.196, 9.135], [7.242, 0.054, 0.627], [4.492, 6.002, 7.955], [7.552, 4.879, 6.745], [4.694, 1.074, 0.951]], "N": [[0.434, 8.48, 8.471], [6.334, 5.53, 7.91], [1.335, 3.195, 1.309], [5.371, 9.339, 3.54], [5.062, 6.964, 9.673], [10.004, 8.319, 1.054], [5.547, 2.987, 9.155], [9.948, 2.113, 6.642], [8.502, 8.664, 6.396], [6.189, 1.208, 2.1], [2.751, 3.589, 3.703], [3.129, 1.935, 9.838], [2.597, 6.821, 7.909], [2.218, 5.51, 5.209], [5.188, 6.853, 2.193], [0.82, 9.889, 5.85], [7.152, 0.938, 7.449], [8.252, 3.632, 7.979], [4.567, 1.503, 4.559], [0.54, 4.725, 7.319], [4.373, 1.165, 7.49], [6.663, 4.935, 0.597], [3.392, 8.346, 5.228], [1.143, 5.445, 9.876], [10.232, 4.537, 4.439], [8.16, 3.301, 2.855], [8.629, 5.888, 5.675], [0.241, 2.841, 9.431], [6.444, 7.278, 4.754], [3.335, 9.35, 8.848], [8.681, 0.695, 1.699], [0.754, 7.275, 5.953], [3.843, 4.718, 0.669], [1.125, 0.342, 0.642], [1.348, 5.9, 2.471], [5.718, 0.414, 9.801]], "O": [[4.026, 9.499, 1.309], [2.287, 7.789, 0.284], [1.616, 0.971, 7.998], [6.479, 8.766, 0.968], [9.135, 7.733, 3.787], [7.373, 1.06, 4.269], [7.633, 3.568, 5.439], [4.276, 6.217, 6.222], [4.475, 3.536, 6.257], [7.624, 5.583, 3.081], [2.383, 1.897, 5.787], [8.481, 7.04, 9.308], [8.748, 9.762, 9.822], [3.282, 4.479, 8.393], [5.233, 4.87, 3.949], [2.206, 0.577, 3.53], [3.696, 1.992, 2.073], [6.477, 8.64, 8.294], [1.56, 8.583, 2.948], [5.849, 9.463, 6.034], [9.217, 4.74, 0.878]], "Si": [[5.212, 5.872, 0.734], [3.112, 0.694, 8.505], [7.86, 4.552, 1.716], [1.397, 1.949, 0.132], [5.11, 8.459, 5.005], [5.806, 1.423, 8.424], [1.748, 5.345, 8.335], [0.015, 8.632, 6.7], [2.104, 8.181, 8.899], [5.809, 0.692, 3.741], [9.953, 3.307, 7.89], [7.78, 1.657, 2.728], [1.031, 1.154, 6.472], [2.638, 6.978, 6.007], [4.036, 2.02, 6.095], [0.197, 5.626, 5.84], [7.124, 9.543, 7.033], [9.826, 10.054, 0.931], [0.334, 4.143, 0.318], [8.543, 4.376, 4.261], [9.502, 8.199, 9.694], [1.508, 4.83, 3.8], [6.055, 6.157, 3.545], [3.12, 1.875, 3.68], [3.97, 3.477, 9.54], [5.288, 8.578, 2.056], [8.188, 7.479, 5.085]]}}, "run_times": ["melt and quench on the learned potential PET-MAD-S 1.6 (with VASP's single points, to correct its pressure), 6 runs (98 to 100 atoms): 5,438 to 6,387 s each on 4 vCPUs (AMD EPYC).", "r²SCAN+rVV10 relaxation in VASP, 6 runs (98 to 100 atoms): 139 to 408 s each on 16 vCPUs (AMD EPYC, Intel Xeon).", "r²SCAN response to a field in VASP, 4 runs (98 to 100 atoms): 395 to 969 s each on 16 vCPUs (AMD EPYC, Intel Xeon).", "r²SCAN+rVV10 force constants in VASP, 4 runs (98 to 100 atoms): 364 to 588 s each on 16 vCPUs (AMD EPYC, Intel Xeon).", "r²SCAN+rVV10 elastic constants in VASP, 6 runs (98 to 100 atoms): 412 to 1,019 s each on 16 vCPUs (AMD EPYC, Intel Xeon).", "HSE06 levels in VASP, 4 runs (98 to 100 atoms): 69 to 143 s each on 16 vCPUs (AMD EPYC, Intel Xeon).", "r²SCAN optical spectrum in VASP, 4 runs (98 to 100 atoms): 254 to 533 s each on 16 vCPUs (AMD EPYC, Intel Xeon)."]}